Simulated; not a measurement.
{"formula": "TeSe", "space_group": "P1", "property": "surface energy and band edges", "of": {"face": "(1 1 -1)", "terminations": ["Se, with Se at 0.39 Å and Te at 1.55 Å beneath it as cut", "Te, with Te at 1.26 Å, Se at 1.51 Å and Te at 1.70 Å beneath it as cut"]}, "method": {"name": "r²SCAN+rVV10 on a slab", "program": "dft"}, "notes": ["The cut breaks 1.9 Te–Se (2.65 Å) bonds per nm², for the two new faces together.", "The slab's two sides differ, so its energy and stress are their means, and any pair of numbers is in the order of the terminations.", "The slab is bare and stoichiometric. A learned potential (PET-OMat) chose its cut.", "The values leave out spin–orbit coupling.", "The remaining notes are on the crystal's structure and ground state.", "Without spin–orbit coupling, a narrow gap in r²SCAN+rVV10 of a compound of Sb, Te, Hg or Tl can be too wide as well as too narrow.", "With spin–orbit coupling a gap in r²SCAN+rVV10 is usually too narrow, so it needn't be nearer the real one than the gap without."], "caution": "Some of these results are doubtful; see the notes after them.", "structure": {"cell": {"a": 4.314, "b": 4.361, "c": 10.986, "alpha": 89.07, "beta": 89.46, "gamma": 61.12}, "sites": [["Te", "1a", 0, 0, 0], ["Te", "1a", 0.0043, 0.9924, 0.5149], ["Te", "1a", 0.7362, 0.7229, 0.336], ["Se", "1a", 0.5047, 0.2229, 0.1666], ["Se", "1a", 0.504, 0.23, 0.6816], ["Se", "1a", 0.7339, 0.7725, 0.8357]], "relaxed_in": "r²SCAN+rVV10", "starting_structure": "a calculated one from the Materials Project", "slab": {"atoms": 42, "thickness_A": 24.6, "surface_cell": {"a": 4.41, "b": 11.84, "gamma": 100.1}}}, "values": {"mean_surface_energy_J_per_m2": null, "ionisation_energy_eV": null, "electron_affinity_eV": null}, "ground_state": {"method": "r²SCAN+rVV10", "program": "dft", "energy_above_hull_meV_per_atom": 2, "magnetic_order": "none"}, "notes_on_the_results": {"notes": ["As cut, the slab has an electric field inside, from a polar cut or from charge that passes between its sides, and it wasn't relaxed. Another termination of this face needn't have one. Such a field tilts a slab's levels, and makes its energy depend on its thickness. So its figures are unreliable, and none is given as a value."], "on_the_method": {"known_error": "None applies, since it gives no value."}}, "run_times": {"this_property": ["The learned potential PET-OMat, first guess at the structure, which DFT may not use (6 atoms): 7 s on 4 vCPUs (Intel Xeon).", "The learned potential PET-OMat, screening and relaxations of candidate slabs, 6 runs (at most 128 atoms): from 46 s (1 face) to 2.6 min (14 faces) on 16 vCPUs (AMD EPYC), summing to 8.4 min.", "r²SCAN+rVV10 single point, 45 runs: from 6 s (6 atoms, 210 k-points) to 6.8 min (84 atoms, 35 k-points, cell with vacuum) on 16 vCPUs, summing to 81 min.", "r²SCAN+rVV10 single point, 3 runs (6 atoms, 189 k-points): 16 to 17 s each on 4 vCPUs (AMD EPYC), summing to 50 s.", "r²SCAN+rVV10 relaxation in a fixed cell, 12 runs (6 k-points, cell with vacuum): from 80 s (48 atoms, 7 steps) to 4.0 min (84 atoms, 7 steps) on 16 vCPUs, summing to 31 min.", "r²SCAN+rVV10 single point with band energies, 6 runs (12 k-points, bands at 17 k-points, cell with vacuum): from 4.0 min (72 atoms) to 6.4 min (84 atoms) on 16 vCPUs (AMD EPYC), summing to 32 min.", "r²SCAN+rVV10 single point with band energies, 2 runs (6 atoms, bands at 1 k-point): 10 s (96 k-points) and 11 s (112 k-points) on 4 vCPUs (AMD EPYC).", "HSE06 single point with band energies (6 atoms, 96 k-points, bands at 6 k-points): 44 s on 16 vCPUs (AMD EPYC).", "HSE06 single point, 6 runs (4 k-points, cell with vacuum): from 49 min (48 atoms) to 4.1 h (60 atoms) on 32 vCPUs, summing to 13 h.", "Together these used 450 vCPU-hours.", "These runs were for 10 cuts of its faces together."]}}